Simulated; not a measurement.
{"material": "amorphous Sr₀.₇Si₀.₃O₀.₇₉N₀.₃₄ on GaN", "family": "amorphous insulators on GaN and silicon carbide", "design": {"channel": "GaN", "host": "Sr", "guest": "Si", "share": 0.3, "nitrogen": 0.3}, "what": "one periodic stack of amorphous Sr₀.₇Si₀.₃O₀.₇₉N₀.₃₄ and GaN(0001), with two interfaces", "formula": "Ga120Sr37H18N140O48Si16", "method": "Quenched from the melt with the learned potential PET-MAD, and partly relaxed in r²SCAN with the channel's inner planes held. The barriers use this stack's line-up, HSE06 edges for the channel, and dielectric-dependent PBE0 edges for the vibrating glass. The channel is two mirrored halves, whose backs are capped with hydrogen and face each other across a gap.", "check_against_measurements": {"summary": "Barriers for holes were compared with 18 photoemission values from three groups, mostly of simple oxides on GaN. A change of insulator within one group's values was 0.63 eV off, against 1.03 eV for predicting no change, but among the metal oxides alone it was hardly better than predicting no change. Barriers for electrons failed the same check (1.6 eV off, no better than no change), and oxynitrides, the interface's own dipole and the other properties are unchecked.", "properties": {"barrier for holes": {"bar": "missed, with an error in a change of 0.63 eV, where 0.5 was allowed and predicting no change gives 1.03", "least_change_taken_as_resolved": "0.65 eV"}}, "failed": {"barrier for electrons": "an error in a change of 1.63 eV, against a bar of 0.50 and 1.60 for predicting no change"}}, "known_limit": "Against 12 measured cases on GaN and SiC, ten of this method's conduction edges were within about 0.8 eV, as often high as low. MgO's was about 3 eV too low, and that of an oxide of Al and Ti 1.5 eV too high. So a change in the barrier for electrons between insulators was no better than predicting none.", "caveats": ["By our own rule, a cell is partly crystallised if its cations' strongest Bragg peak is over half a perfect crystal's. Glassy ones have 0.15 to 0.4 of it, and some lie between.", "The hybrid's gaps of these glasses can miss those of real films by about 2 eV either way. Silica's is 9.9 eV against a measured 8.9 (Afanas'ev and Stesmans, 2000), and MgO's barriers on GaN are 2.3 eV for holes and 0.1 for electrons, against a measured 1.2 and 2.8 (Supardan and colleagues, 2019)."], "quench_ps": 13.8, "partly_crystallised": false, "strongest_bragg_peak_of_the_cations": 0.233, "barriers_ev": {"electrons": null, "holes": null}, "r2scan_gap_at_one_k_point_ev": 0.155, "largest_force_left_ev_angstrom": 0.129, "structure_from_learned_potential": {"lattice_angstrom": [[9.567, 5.524, 0.0], [-9.567, 5.524, 0.0], [0.0, 0.0, 49.617]], "sites_fractional": [["Ga", 0.001, 0.5046, 0.5673], ["Ga", 0.1704, 0.8375, 0.5682], ["Ga", 0.0019, 0.0009, 0.5573], ["Ga", 0.1741, 0.3398, 0.5668], ["Ga", 0.3335, 0.6688, 0.5623], ["Ga", 0.3315, 0.167, 0.5668], ["Ga", 0.5068, 0.4985, 0.5662], ["Ga", 0.6603, 0.8236, 0.5658], ["Ga", 0.4973, 0.9993, 0.5694], ["Ga", 0.6653, 0.3359, 0.5589], ["Ga", 0.8366, 0.6719, 0.5623], ["Ga", 0.8299, 0.1603, 0.5679], ["N", 0.1642, 0.6696, 0.5524], ["N", 0.3345, 0.0025, 0.5533], ["N", 0.1678, 0.1707, 0.5525], ["N", 0.3398, 0.5022, 0.5527], ["N", 0.5043, 0.8396, 0.5529], ["N", 0.495, 0.3283, 0.5514], ["N", 0.6675, 0.6666, 0.5506], ["N", 0.83, 0.994, 0.5531], ["N", 0.6652, 0.1658, 0.5542], ["N", 0.8338, 0.5021, 0.5519], ["N", 0.0082, 0.8367, 0.5516], ["N", 0.0002, 0.3322, 0.5551], ["Ga", 0.1657, 0.6675, 0.5132], ["Ga", 0.3336, 1.0, 0.5141], ["Ga", 0.1695, 0.1698, 0.5123], ["Ga", 0.3346, 0.5002, 0.5132], ["Ga", 0.501, 0.8352, 0.5133], ["Ga", 0.4979, 0.3329, 0.5122], ["Ga", 0.6658, 0.6666, 0.5123], ["Ga", 0.8305, 0.9989, 0.5125], ["Ga", 0.6656, 0.1641, 0.5133], ["Ga", 0.835, 0.501, 0.5121], ["Ga", 0.0023, 0.8323, 0.5119], ["Ga", 0.0003, 0.3334, 0.5145], ["N", 0.0, 0.5, 0.5002], ["N", 0.1667, 0.8333, 0.5002], ["N", 0.0, 0.0, 0.5002], ["N", 0.1667, 0.3333, 0.5002], ["N", 0.3333, 0.6667, 0.5002], ["N", 0.3333, 0.1667, 0.5002], ["N", 0.5, 0.5, 0.5002], ["N", 0.6667, 0.8333, 0.5002], ["N", 0.5, 0.0, 0.5002], ["N", 0.6667, 0.3333, 0.5002], ["N", 0.8333, 0.6667, 0.5002], ["N", 0.8333, 0.1667, 0.5002], ["Ga", 0.0, 0.5, 0.4608], ["Ga", 0.1667, 0.8333, 0.4608], ["Ga", 0.0, 0.0, 0.4608], ["Ga", 0.1667, 0.3333, 0.4608], ["Ga", 0.3333, 0.6667, 0.4608], ["Ga", 0.3333, 0.1667, 0.4608], ["Ga", 0.5, 0.5, 0.4608], ["Ga", 0.6667, 0.8333, 0.4608], ["Ga", 0.5, 0.0, 0.4608], ["Ga", 0.6667, 0.3333, 0.4608], ["Ga", 0.8333, 0.6667, 0.4608], ["Ga", 0.8333, 0.1667, 0.4608], ["N", 0.1667, 0.6667, 0.4479], ["N", 0.3333, 1.0, 0.4479], ["N", 0.1667, 0.1667, 0.4479], ["N", 0.3333, 0.5, 0.4479], ["N", 0.5, 0.8333, 0.4479], ["N", 0.5, 0.3333, 0.4479], ["N", 0.6667, 0.6667, 0.4479], ["N", 0.8333, 1.0, 0.4479], ["N", 0.6667, 0.1667, 0.4479], ["N", 0.8333, 0.5, 0.4479], ["N", 0.0, 0.8333, 0.4479], ["N", 1.0, 0.3333, 0.4479], ["Ga", 0.1667, 0.6667, 0.4084], ["Ga", 0.3333, 1.0, 0.4084], ["Ga", 0.1667, 0.1667, 0.4084], ["Ga", 0.3333, 0.5, 0.4084], ["Ga", 0.5, 0.8333, 0.4084], ["Ga", 0.5, 0.3333, 0.4084], ["Ga", 0.6667, 0.6667, 0.4084], ["Ga", 0.8333, 1.0, 0.4084], ["Ga", 0.6667, 0.1667, 0.4084], ["Ga", 0.8333, 0.5, 0.4084], ["Ga", 0.0, 0.8333, 0.4084], ["Ga", 1.0, 0.3333, 0.4084], ["N", 0.0, 0.5, 0.3955], ["N", 0.1667, 0.8333, 0.3955], ["N", 0.0, 0.0, 0.3955], ["N", 0.1667, 0.3333, 0.3955], ["N", 0.3333, 0.6667, 0.3955], ["N", 0.3333, 0.1667, 0.3955], ["N", 0.5, 0.5, 0.3955], ["N", 0.6667, 0.8333, 0.3955], ["N", 0.5, 0.0, 0.3955], ["N", 0.6667, 0.3333, 0.3955], ["N", 0.8333, 0.6667, 0.3955], ["N", 0.8333, 0.1667, 0.3955], ["Ga", 0.0, 0.5, 0.3561], ["Ga", 0.1667, 0.8333, 0.3561], ["Ga", 0.0, 0.0, 0.3561], ["Ga", 0.1667, 0.3333, 0.3561], ["Ga", 0.3333, 0.6667, 0.3561], ["Ga", 0.3333, 0.1667, 0.3561], ["Ga", 0.5, 0.5, 0.3561], ["Ga", 0.6667, 0.8333, 0.3561], ["Ga", 0.5, 0.0, 0.3561], ["Ga", 0.6667, 0.3333, 0.3561], ["Ga", 0.8333, 0.6667, 0.3561], ["Ga", 0.8333, 0.1667, 0.3561], ["N", 0.1667, 0.6667, 0.3432], ["N", 0.3333, 1.0, 0.3432], ["N", 0.1667, 0.1667, 0.3432], ["N", 0.3333, 0.5, 0.3432], ["N", 0.5, 0.8333, 0.3432], ["N", 0.5, 0.3333, 0.3432], ["N", 0.6667, 0.6667, 0.3432], ["N", 0.8333, 1.0, 0.3432], ["N", 0.6667, 0.1667, 0.3432], ["N", 0.8333, 0.5, 0.3432], ["N", 0.0, 0.8333, 0.3432], ["N", 1.0, 0.3333, 0.3432], ["H", 0.3333, 1.0, 0.3226], ["H", 0.1667, 0.1667, 0.3226], ["H", 0.3333, 0.5, 0.3226], ["H", 0.5, 0.8333, 0.3226], ["H", 0.6667, 0.6667, 0.3226], ["H", 0.6667, 0.1667, 0.3226], ["H", 0.8333, 0.5, 0.3226], ["H", 0.0, 0.8333, 0.3226], ["H", 1.0, 0.3333, 0.3226], ["Ga", 0.9962, 0.4993, 0.0008], ["Ga", 0.1696, 0.8352, 0.0105], ["Ga", 0.0017, 0.0007, 0.0016], ["Ga", 0.1657, 0.3331, 0.9948], ["Ga", 0.3271, 0.6602, 0.9941], ["Ga", 0.3322, 0.1662, 0.0017], ["Ga", 0.4992, 0.4984, 0.999], ["Ga", 0.6684, 0.8278, 0.9954], ["Ga", 0.5129, 0.9975, 0.9966], ["Ga", 0.6591, 0.3333, 0.0007], ["Ga", 0.8307, 0.6674, 0.9988], ["Ga", 0.8359, 0.1643, 0.0093], ["N", 0.1656, 0.6643, 0.013], ["N", 0.3436, 0.0005, 0.0115], ["N", 0.166, 0.1696, 0.0124], ["N", 0.3292, 0.4986, 0.0111], ["N", 0.4986, 0.8264, 0.0095], ["N", 0.4966, 0.3305, 0.0148], ["N", 0.6656, 0.6675, 0.0127], ["N", 0.8299, 0.9939, 0.0133], ["N", 0.6673, 0.1669, 0.0125], ["N", 0.8292, 0.4985, 0.0123], ["N", 0.0018, 0.8352, 0.0149], ["N", 0.0012, 0.3348, 0.0133], ["Ga", 0.1678, 0.6635, 0.0531], ["Ga", 0.338, 0.0034, 0.0531], ["Ga", 0.1667, 0.1687, 0.052], ["Ga", 0.333, 0.4998, 0.0506], ["Ga", 0.4995, 0.8307, 0.0503], ["Ga", 0.5, 0.3347, 0.0531], ["Ga", 0.6657, 0.6666, 0.0516], ["Ga", 0.8317, 0.9956, 0.0533], ["Ga", 0.6643, 0.1669, 0.0531], ["Ga", 0.8326, 0.5004, 0.0521], ["Ga", 0.9972, 0.8329, 0.0539], ["Ga", 0.0036, 0.3358, 0.0531], ["N", 0.0, 0.5, 0.0652], ["N", 0.1667, 0.8333, 0.0652], ["N", 0.0, 0.0, 0.0652], ["N", 0.1667, 0.3333, 0.0652], ["N", 0.3333, 0.6667, 0.0652], ["N", 0.3333, 0.1667, 0.0652], ["N", 0.5, 0.5, 0.0652], ["N", 0.6667, 0.8333, 0.0652], ["N", 0.5, 0.0, 0.0652], ["N", 0.6667, 0.3333, 0.0652], ["N", 0.8333, 0.6667, 0.0652], ["N", 0.8333, 0.1667, 0.0652], ["Ga", 0.0, 0.5, 0.1047], ["Ga", 0.1667, 0.8333, 0.1047], ["Ga", 0.0, 0.0, 0.1047], ["Ga", 0.1667, 0.3333, 0.1047], ["Ga", 0.3333, 0.6667, 0.1047], ["Ga", 0.3333, 0.1667, 0.1047], ["Ga", 0.5, 0.5, 0.1047], ["Ga", 0.6667, 0.8333, 0.1047], ["Ga", 0.5, 0.0, 0.1047], ["Ga", 0.6667, 0.3333, 0.1047], ["Ga", 0.8333, 0.6667, 0.1047], ["Ga", 0.8333, 0.1667, 0.1047], ["N", 0.1667, 0.6667, 0.1176], ["N", 0.3333, 1.0, 0.1176], ["N", 0.1667, 0.1667, 0.1176], ["N", 0.3333, 0.5, 0.1176], ["N", 0.5, 0.8333, 0.1176], ["N", 0.5, 0.3333, 0.1176], ["N", 0.6667, 0.6667, 0.1176], ["N", 0.8333, 1.0, 0.1176], ["N", 0.6667, 0.1667, 0.1176], ["N", 0.8333, 0.5, 0.1176], ["N", 0.0, 0.8333, 0.1176], ["N", 1.0, 0.3333, 0.1176], ["Ga", 0.1667, 0.6667, 0.157], ["Ga", 0.3333, 1.0, 0.157], ["Ga", 0.1667, 0.1667, 0.157], ["Ga", 0.3333, 0.5, 0.157], ["Ga", 0.5, 0.8333, 0.157], ["Ga", 0.5, 0.3333, 0.157], ["Ga", 0.6667, 0.6667, 0.157], ["Ga", 0.8333, 1.0, 0.157], ["Ga", 0.6667, 0.1667, 0.157], ["Ga", 0.8333, 0.5, 0.157], ["Ga", 0.0, 0.8333, 0.157], ["Ga", 1.0, 0.3333, 0.157], ["N", 0.0, 0.5, 0.1699], ["N", 0.1667, 0.8333, 0.1699], ["N", 0.0, 0.0, 0.1699], ["N", 0.1667, 0.3333, 0.1699], ["N", 0.3333, 0.6667, 0.1699], ["N", 0.3333, 0.1667, 0.1699], ["N", 0.5, 0.5, 0.1699], ["N", 0.6667, 0.8333, 0.1699], ["N", 0.5, 0.0, 0.1699], ["N", 0.6667, 0.3333, 0.1699], ["N", 0.8333, 0.6667, 0.1699], ["N", 0.8333, 0.1667, 0.1699], ["Ga", 0.0, 0.5, 0.2094], ["Ga", 0.1667, 0.8333, 0.2094], ["Ga", 0.0, 0.0, 0.2094], ["Ga", 0.1667, 0.3333, 0.2094], ["Ga", 0.3333, 0.6667, 0.2094], ["Ga", 0.3333, 0.1667, 0.2094], ["Ga", 0.5, 0.5, 0.2094], ["Ga", 0.6667, 0.8333, 0.2094], ["Ga", 0.5, 0.0, 0.2094], ["Ga", 0.6667, 0.3333, 0.2094], ["Ga", 0.8333, 0.6667, 0.2094], ["Ga", 0.8333, 0.1667, 0.2094], ["N", 0.1667, 0.6667, 0.2223], ["N", 0.3333, 1.0, 0.2223], ["N", 0.1667, 0.1667, 0.2223], ["N", 0.3333, 0.5, 0.2223], ["N", 0.5, 0.8333, 0.2223], ["N", 0.5, 0.3333, 0.2223], ["N", 0.6667, 0.6667, 0.2223], ["N", 0.8333, 1.0, 0.2223], ["N", 0.6667, 0.1667, 0.2223], ["N", 0.8333, 0.5, 0.2223], ["N", 0.0, 0.8333, 0.2223], ["N", 1.0, 0.3333, 0.2223], ["H", 0.3333, 1.0, 0.2428], ["H", 0.1667, 0.1667, 0.2428], ["H", 0.3333, 0.5, 0.2428], ["H", 0.5, 0.8333, 0.2428], ["H", 0.6667, 0.6667, 0.2428], ["H", 0.6667, 0.1667, 0.2428], ["H", 0.8333, 0.5, 0.2428], ["H", 0.0, 0.8333, 0.2428], ["H", 1.0, 0.3333, 0.2428], ["O", 0.066, 0.3431, 0.6712], ["Sr", 0.612, 0.0484, 0.6529], ["O", 0.3678, 0.6494, 0.7201], ["Sr", 0.9445, 0.3228, 0.6275], ["N", 0.2137, 0.9365, 0.9063], ["N", 0.0074, 0.6601, 0.9023], ["Sr", 0.9765, 0.6705, 0.6354], ["Si", 0.6417, 0.9401, 0.9382], ["N", 0.799, 0.3993, 0.7751], ["Sr", 0.8549, 0.9529, 0.6257], ["Sr", 0.2759, 0.4085, 0.6994], ["N", 0.7056, 0.8467, 0.9559], ["Si", 0.8694, 0.8501, 0.949], ["Si", 0.5229, 0.7353, 0.7035], ["N", 0.2802, 0.6433, 0.9565], ["Sr", 0.3486, 0.3777, 0.8134], ["O", 0.2877, 0.6642, 0.8547], ["Si", 0.0384, 0.8306, 0.8948], ["Sr", 0.0804, 0.6763, 0.8357], ["Sr", 0.2752, 0.0963, 0.6949], ["N", 0.456, 0.9787, 0.6079], ["Sr", 0.1732, 0.4221, 0.8664], ["O", 0.3689, 0.0633, 0.6507], ["Si", 0.9536, 0.4892, 0.8973], ["O", 0.4277, 0.8416, 0.7756], ["Sr", 0.4514, 0.8676, 0.829], ["O", 0.4646, 0.296, 0.9209], ["N", 0.9651, 0.7041, 0.786], ["O", 0.084, 0.1386, 0.6933], ["Sr", 0.0998, 0.7589, 0.9487], ["O", 0.8042, 0.1139, 0.6032], ["Sr", 0.5146, 0.9821, 0.7341], ["Sr", 0.8785, 0.405, 0.6958], ["Si", 0.7882, 0.0086, 0.8229], ["O", 0.297, 0.2536, 0.7315], ["O", 0.7009, 0.9743, 0.8509], ["O", 0.2676, 0.9204, 0.723], ["O", 0.7283, 0.6561, 0.6432], ["O", 0.2219, 0.3552, 0.6034], ["O", 0.2842, 0.1851, 0.7831], ["Sr", 0.7597, 0.1873, 0.8755], ["O", 0.3439, 0.1713, 0.9644], ["O", 0.2999, 0.7465, 0.6461], ["O", 0.5126, 0.8473, 0.9179], ["O", 0.5233, 0.1319, 0.867], ["Sr", 0.0035, 0.7838, 0.7362], ["Sr", 0.7269, 0.6131, 0.8084], ["Si", 0.7074, 0.3057, 0.7467], ["N", 0.3173, 0.1636, 0.6054], ["Sr", 0.8186, 0.2611, 0.9484], ["N", 0.9315, 0.867, 0.917], ["Sr", 0.9387, 0.2612, 0.7828], ["O", 0.7077, 0.0551, 0.8009], ["Si", 0.3282, 0.0259, 0.6189], ["O", 0.7575, 0.0654, 0.9194], ["N", 0.0808, 0.14, 0.6375], ["O", 0.584, 0.0164, 0.9605], ["O", 0.291, 0.2962, 0.8597], ["O", 0.4955, 0.6129, 0.6808], ["O", 0.102, 0.4809, 0.9146], ["O", 0.778, 0.8607, 0.813], ["Si", 0.6916, 0.6514, 0.6114], ["Sr", 0.4734, 0.6113, 0.9303], ["O", 0.5093, 0.5762, 0.7848], ["O", 0.2742, 0.9292, 0.821], ["Sr", 0.5064, 0.3946, 0.756], ["O", 0.6122, 0.6045, 0.8933], ["N", 0.8663, 0.709, 0.9631], ["O", 0.9703, 0.4434, 0.8664], ["O", 0.9511, 0.1321, 0.8243], ["Si", 0.3167, 0.8031, 0.6158], ["Sr", 0.6053, 0.2188, 0.8089], ["Sr", 0.2897, 0.9642, 0.7743], ["O", 0.6428, 0.7706, 0.6035], ["Sr", 0.4732, 0.0825, 0.9162], ["N", 0.1912, 0.8547, 0.6081], ["N", 0.0081, 0.8502, 0.8615], ["O", 0.1713, 0.3316, 0.7657], ["Sr", 0.7193, 0.6147, 0.6928], ["N", 0.5111, 0.4732, 0.9626], ["O", 0.8525, 0.0789, 0.6663], ["Si", 0.1841, 0.1909, 0.7579], ["O", 0.001, 0.4973, 0.9629], ["O", 0.0593, 0.5155, 0.7964], ["Sr", 0.7426, 0.5475, 0.9258], ["O", 0.9936, 0.994, 0.9647], ["N", 0.685, 0.4039, 0.7224], ["Sr", 0.2319, 0.7369, 0.6933], ["N", 0.567, 0.4949, 0.6012], ["Sr", 0.4058, 0.5803, 0.6339], ["Sr", 0.2691, 0.0581, 0.8592], ["Sr", 0.8683, 0.0398, 0.7191], ["O", 0.5186, 0.8728, 0.6905], ["O", 0.623, 0.3033, 0.9632], ["O", 0.3271, 0.6837, 0.5988], ["Sr", 0.1561, 0.1352, 0.9305], ["O", 0.55, 0.1868, 0.76], ["Sr", 0.6302, 0.8095, 0.7719], ["N", 0.6726, 0.7875, 0.7215], ["O", 0.5647, 0.3927, 0.8243], ["Sr", 0.2806, 0.742, 0.8988], ["O", 0.0444, 0.5823, 0.7455], ["N", 0.1259, 0.3321, 0.9575], ["Sr", 0.7704, 0.8344, 0.8788], ["O", 0.9753, 0.6623, 0.6855], ["O", 0.3451, 0.3414, 0.6489], ["N", 0.7982, 0.37, 0.9092], ["O", 0.7743, 0.2069, 0.7344], ["O", 0.9809, 0.5161, 0.6028], ["N", 0.0369, 0.0338, 0.7547], ["Si", 0.0251, 0.1765, 0.6668], ["Sr", 0.5329, 0.3786, 0.8733], ["Si", 0.963, 0.5542, 0.7757], ["O", 0.8509, 0.7242, 0.5983], ["Si", 0.2389, 0.2457, 0.6244], ["O", 0.7468, 0.3066, 0.6534], ["Sr", 0.2655, 0.5943, 0.7657], ["Si", 0.1375, 0.4857, 0.9489], ["Sr", 0.559, 0.3363, 0.6378], ["Sr", 0.0307, 0.9524, 0.8083], ["Si", 0.4834, 0.3176, 0.9534]]}, "structure_after_r2scan": {"lattice_angstrom": [[9.567, 5.524, 0.0], [-9.567, 5.524, 0.0], [0.0, 0.0, 49.617]], "sites_fractional": [["Ga", 0.9982, 0.5026, 0.5681], ["Ga", 0.1694, 0.8344, 0.5688], ["Ga", 0.9998, 0.9995, 0.5586], ["Ga", 0.1698, 0.3376, 0.5669], ["Ga", 0.3327, 0.6684, 0.5633], ["Ga", 0.3265, 0.1645, 0.5672], ["Ga", 0.5052, 0.498, 0.5673], ["Ga", 0.66, 0.8244, 0.5657], ["Ga", 0.4966, 0.0012, 0.5701], ["Ga", 0.664, 0.3364, 0.5598], ["Ga", 0.8351, 0.6706, 0.5624], ["Ga", 0.8293, 0.1603, 0.5674], ["N", 0.163, 0.6674, 0.5528], ["N", 0.3323, 0.0011, 0.5535], ["N", 0.1648, 0.1696, 0.5522], ["N", 0.3378, 0.5018, 0.5531], ["N", 0.5024, 0.8398, 0.5532], ["N", 0.4926, 0.3275, 0.5521], ["N", 0.6656, 0.6652, 0.5506], ["N", 0.8291, 0.9933, 0.5525], ["N", 0.6634, 0.1663, 0.5539], ["N", 0.8325, 0.5015, 0.5518], ["N", 0.0079, 0.8362, 0.5519], ["N", 0.9987, 0.3325, 0.5546], ["Ga", 0.1655, 0.6671, 0.5137], ["Ga", 0.3334, 0.9998, 0.5145], ["Ga", 0.1686, 0.1692, 0.5127], ["Ga", 0.3345, 0.5004, 0.5138], ["Ga", 0.5006, 0.8353, 0.5138], ["Ga", 0.4975, 0.3328, 0.5128], ["Ga", 0.6654, 0.6663, 0.5126], ["Ga", 0.8309, 0.9987, 0.5128], ["Ga", 0.6651, 0.1643, 0.5137], ["Ga", 0.8348, 0.5007, 0.5125], ["Ga", 0.0025, 0.8328, 0.5124], ["Ga", 0.0003, 0.3338, 0.5146], ["N", 0.0, 0.5, 0.5002], ["N", 0.1667, 0.8333, 0.5002], ["N", 0.0, 0.0, 0.5002], ["N", 0.1667, 0.3333, 0.5002], ["N", 0.3333, 0.6667, 0.5002], ["N", 0.3333, 0.1667, 0.5002], ["N", 0.5, 0.5, 0.5002], ["N", 0.6667, 0.8333, 0.5002], ["N", 0.5, 0.0, 0.5002], ["N", 0.6667, 0.3333, 0.5002], ["N", 0.8333, 0.6667, 0.5002], ["N", 0.8333, 0.1667, 0.5002], ["Ga", 0.0, 0.5, 0.4608], ["Ga", 0.1667, 0.8333, 0.4608], ["Ga", 0.0, 0.0, 0.4608], ["Ga", 0.1667, 0.3333, 0.4608], ["Ga", 0.3333, 0.6667, 0.4608], ["Ga", 0.3333, 0.1667, 0.4608], ["Ga", 0.5, 0.5, 0.4608], ["Ga", 0.6667, 0.8333, 0.4608], ["Ga", 0.5, 0.0, 0.4608], ["Ga", 0.6667, 0.3333, 0.4608], ["Ga", 0.8333, 0.6667, 0.4608], ["Ga", 0.8333, 0.1667, 0.4608], ["N", 0.1667, 0.6667, 0.4479], ["N", 0.3333, 1.0, 0.4479], ["N", 0.1667, 0.1667, 0.4479], ["N", 0.3333, 0.5, 0.4479], ["N", 0.5, 0.8333, 0.4479], ["N", 0.5, 0.3333, 0.4479], ["N", 0.6667, 0.6667, 0.4479], ["N", 0.8333, 1.0, 0.4479], ["N", 0.6667, 0.1667, 0.4479], ["N", 0.8333, 0.5, 0.4479], ["N", 0.0, 0.8333, 0.4479], ["N", 1.0, 0.3333, 0.4479], ["Ga", 0.1667, 0.6667, 0.4084], ["Ga", 0.3333, 1.0, 0.4084], ["Ga", 0.1667, 0.1667, 0.4084], ["Ga", 0.3333, 0.5, 0.4084], ["Ga", 0.5, 0.8333, 0.4084], ["Ga", 0.5, 0.3333, 0.4084], ["Ga", 0.6667, 0.6667, 0.4084], ["Ga", 0.8333, 1.0, 0.4084], ["Ga", 0.6667, 0.1667, 0.4084], ["Ga", 0.8333, 0.5, 0.4084], ["Ga", 0.0, 0.8333, 0.4084], ["Ga", 1.0, 0.3333, 0.4084], ["N", 0.0, 0.5, 0.3955], ["N", 0.1667, 0.8333, 0.3955], ["N", 0.0, 0.0, 0.3955], ["N", 0.1667, 0.3333, 0.3955], ["N", 0.3333, 0.6667, 0.3955], ["N", 0.3333, 0.1667, 0.3955], ["N", 0.5, 0.5, 0.3955], ["N", 0.6667, 0.8333, 0.3955], ["N", 0.5, 0.0, 0.3955], ["N", 0.6667, 0.3333, 0.3955], ["N", 0.8333, 0.6667, 0.3955], ["N", 0.8333, 0.1667, 0.3955], ["Ga", 0.0, 0.5, 0.3561], ["Ga", 0.1667, 0.8333, 0.3561], ["Ga", 0.0, 0.0, 0.3561], ["Ga", 0.1667, 0.3333, 0.3561], ["Ga", 0.3333, 0.6667, 0.3561], ["Ga", 0.3333, 0.1667, 0.3561], ["Ga", 0.5, 0.5, 0.3561], ["Ga", 0.6667, 0.8333, 0.3561], ["Ga", 0.5, 0.0, 0.3561], ["Ga", 0.6667, 0.3333, 0.3561], ["Ga", 0.8333, 0.6667, 0.3561], ["Ga", 0.8333, 0.1667, 0.3561], ["N", 0.1667, 0.6667, 0.3432], ["N", 0.3333, 1.0, 0.3432], ["N", 0.1667, 0.1667, 0.3432], ["N", 0.3333, 0.5, 0.3432], ["N", 0.5, 0.8333, 0.3432], ["N", 0.5, 0.3333, 0.3432], ["N", 0.6667, 0.6667, 0.3432], ["N", 0.8333, 1.0, 0.3432], ["N", 0.6667, 0.1667, 0.3432], ["N", 0.8333, 0.5, 0.3432], ["N", 0.0, 0.8333, 0.3432], ["N", 1.0, 0.3333, 0.3432], ["H", 0.3333, 1.0, 0.3226], ["H", 0.1667, 0.1667, 0.3226], ["H", 0.3333, 0.5, 0.3226], ["H", 0.5, 0.8333, 0.3226], ["H", 0.6667, 0.6667, 0.3226], ["H", 0.6667, 0.1667, 0.3226], ["H", 0.8333, 0.5, 0.3226], ["H", 0.0, 0.8333, 0.3226], ["H", 1.0, 0.3333, 0.3226], ["Ga", 0.9985, 0.5001, 0.0009], ["Ga", 0.1701, 0.8356, 0.0096], ["Ga", 0.0033, 0.0013, 0.0006], ["Ga", 0.1683, 0.334, 0.995], ["Ga", 0.3298, 0.6608, 0.9942], ["Ga", 0.334, 0.1681, 0.0013], ["Ga", 0.5009, 0.5004, 0.9989], ["Ga", 0.6709, 0.8285, 0.9952], ["Ga", 0.5155, 0.9982, 0.9969], ["Ga", 0.6598, 0.3337, 0.0005], ["Ga", 0.8314, 0.6672, 0.9982], ["Ga", 0.8373, 0.1655, 0.008], ["N", 0.1675, 0.6659, 0.0132], ["N", 0.3448, 0.0014, 0.0115], ["N", 0.1671, 0.1691, 0.0125], ["N", 0.3312, 0.4995, 0.0116], ["N", 0.5012, 0.8273, 0.0099], ["N", 0.4979, 0.3315, 0.0148], ["N", 0.6678, 0.6687, 0.0128], ["N", 0.8325, 0.9957, 0.013], ["N", 0.6684, 0.168, 0.0129], ["N", 0.8307, 0.4988, 0.0123], ["N", 0.0031, 0.8364, 0.0147], ["N", 0.0026, 0.3353, 0.0136], ["Ga", 0.168, 0.6639, 0.0528], ["Ga", 0.3382, 0.0035, 0.0526], ["Ga", 0.1667, 0.1686, 0.0516], ["Ga", 0.3331, 0.4998, 0.0505], ["Ga", 0.4999, 0.8305, 0.0501], ["Ga", 0.5001, 0.3348, 0.0529], ["Ga", 0.666, 0.6669, 0.0514], ["Ga", 0.832, 0.9961, 0.0527], ["Ga", 0.6649, 0.1672, 0.0527], ["Ga", 0.8326, 0.5004, 0.0517], ["Ga", 0.9974, 0.8331, 0.0534], ["Ga", 0.0033, 0.3354, 0.0528], ["N", 0.0, 0.5, 0.0652], ["N", 0.1667, 0.8333, 0.0652], ["N", 0.0, 0.0, 0.0652], ["N", 0.1667, 0.3333, 0.0652], ["N", 0.3333, 0.6667, 0.0652], ["N", 0.3333, 0.1667, 0.0652], ["N", 0.5, 0.5, 0.0652], ["N", 0.6667, 0.8333, 0.0652], ["N", 0.5, 0.0, 0.0652], ["N", 0.6667, 0.3333, 0.0652], ["N", 0.8333, 0.6667, 0.0652], ["N", 0.8333, 0.1667, 0.0652], ["Ga", 0.0, 0.5, 0.1047], ["Ga", 0.1667, 0.8333, 0.1047], ["Ga", 0.0, 0.0, 0.1047], ["Ga", 0.1667, 0.3333, 0.1047], ["Ga", 0.3333, 0.6667, 0.1047], ["Ga", 0.3333, 0.1667, 0.1047], ["Ga", 0.5, 0.5, 0.1047], ["Ga", 0.6667, 0.8333, 0.1047], ["Ga", 0.5, 0.0, 0.1047], ["Ga", 0.6667, 0.3333, 0.1047], ["Ga", 0.8333, 0.6667, 0.1047], ["Ga", 0.8333, 0.1667, 0.1047], ["N", 0.1667, 0.6667, 0.1176], ["N", 0.3333, 1.0, 0.1176], ["N", 0.1667, 0.1667, 0.1176], ["N", 0.3333, 0.5, 0.1176], ["N", 0.5, 0.8333, 0.1176], ["N", 0.5, 0.3333, 0.1176], ["N", 0.6667, 0.6667, 0.1176], ["N", 0.8333, 1.0, 0.1176], ["N", 0.6667, 0.1667, 0.1176], ["N", 0.8333, 0.5, 0.1176], ["N", 0.0, 0.8333, 0.1176], ["N", 1.0, 0.3333, 0.1176], ["Ga", 0.1667, 0.6667, 0.157], ["Ga", 0.3333, 1.0, 0.157], ["Ga", 0.1667, 0.1667, 0.157], ["Ga", 0.3333, 0.5, 0.157], ["Ga", 0.5, 0.8333, 0.157], ["Ga", 0.5, 0.3333, 0.157], ["Ga", 0.6667, 0.6667, 0.157], ["Ga", 0.8333, 1.0, 0.157], ["Ga", 0.6667, 0.1667, 0.157], ["Ga", 0.8333, 0.5, 0.157], ["Ga", 0.0, 0.8333, 0.157], ["Ga", 1.0, 0.3333, 0.157], ["N", 0.0, 0.5, 0.1699], ["N", 0.1667, 0.8333, 0.1699], ["N", 0.0, 0.0, 0.1699], ["N", 0.1667, 0.3333, 0.1699], ["N", 0.3333, 0.6667, 0.1699], ["N", 0.3333, 0.1667, 0.1699], ["N", 0.5, 0.5, 0.1699], ["N", 0.6667, 0.8333, 0.1699], ["N", 0.5, 0.0, 0.1699], ["N", 0.6667, 0.3333, 0.1699], ["N", 0.8333, 0.6667, 0.1699], ["N", 0.8333, 0.1667, 0.1699], ["Ga", 0.0, 0.5, 0.2094], ["Ga", 0.1667, 0.8333, 0.2094], ["Ga", 0.0, 0.0, 0.2094], ["Ga", 0.1667, 0.3333, 0.2094], ["Ga", 0.3333, 0.6667, 0.2094], ["Ga", 0.3333, 0.1667, 0.2094], ["Ga", 0.5, 0.5, 0.2094], ["Ga", 0.6667, 0.8333, 0.2094], ["Ga", 0.5, 0.0, 0.2094], ["Ga", 0.6667, 0.3333, 0.2094], ["Ga", 0.8333, 0.6667, 0.2094], ["Ga", 0.8333, 0.1667, 0.2094], ["N", 0.1667, 0.6667, 0.2223], ["N", 0.3333, 1.0, 0.2223], ["N", 0.1667, 0.1667, 0.2223], ["N", 0.3333, 0.5, 0.2223], ["N", 0.5, 0.8333, 0.2223], ["N", 0.5, 0.3333, 0.2223], ["N", 0.6667, 0.6667, 0.2223], ["N", 0.8333, 1.0, 0.2223], ["N", 0.6667, 0.1667, 0.2223], ["N", 0.8333, 0.5, 0.2223], ["N", 0.0, 0.8333, 0.2223], ["N", 1.0, 0.3333, 0.2223], ["H", 0.3333, 1.0, 0.2428], ["H", 0.1667, 0.1667, 0.2428], ["H", 0.3333, 0.5, 0.2428], ["H", 0.5, 0.8333, 0.2428], ["H", 0.6667, 0.6667, 0.2428], ["H", 0.6667, 0.1667, 0.2428], ["H", 0.8333, 0.5, 0.2428], ["H", 0.0, 0.8333, 0.2428], ["H", 1.0, 0.3333, 0.2428], ["O", 0.0659, 0.353, 0.6685], ["Sr", 0.5646, 0.03, 0.6614], ["O", 0.3731, 0.6189, 0.7215], ["Sr", 0.9006, 0.3099, 0.6299], ["N", 0.2151, 0.9369, 0.9077], ["N", 0.0134, 0.6587, 0.9018], ["Sr", 0.9755, 0.6752, 0.6363], ["Si", 0.6485, 0.943, 0.9388], ["N", 0.8227, 0.4031, 0.7801], ["Sr", 0.82, 0.9479, 0.6308], ["Sr", 0.2694, 0.3833, 0.6985], ["N", 0.7096, 0.8474, 0.9564], ["Si", 0.8712, 0.848, 0.9482], ["Si", 0.527, 0.7138, 0.7054], ["N", 0.2861, 0.6447, 0.9571], ["Sr", 0.3342, 0.3319, 0.8115], ["O", 0.2899, 0.66, 0.8569], ["Si", 0.043, 0.8302, 0.8946], ["Sr", 0.0764, 0.6612, 0.8395], ["Sr", 0.198, 0.0219, 0.6973], ["N", 0.4542, 0.9877, 0.6084], ["Sr", 0.1817, 0.4198, 0.866], ["O", 0.3438, 0.0523, 0.6512], ["Si", 0.9616, 0.4864, 0.8983], ["O", 0.4201, 0.8077, 0.775], ["Sr", 0.4462, 0.8262, 0.8252], ["O", 0.4675, 0.303, 0.921], ["N", 0.9834, 0.6972, 0.7917], ["O", 0.0637, 0.1423, 0.6931], ["Sr", 0.1008, 0.7558, 0.948], ["O", 0.7977, 0.1114, 0.602], ["Sr", 0.5285, 0.99, 0.7394], ["Sr", 0.8752, 0.3943, 0.6971], ["Si", 0.7794, 0.9858, 0.8195], ["O", 0.2881, 0.2147, 0.7276], ["O", 0.6935, 0.9721, 0.8472], ["O", 0.3022, 0.919, 0.7228], ["O", 0.7348, 0.6758, 0.643], ["O", 0.2084, 0.3468, 0.6032], ["O", 0.2587, 0.14, 0.7802], ["Sr", 0.7584, 0.181, 0.8761], ["O", 0.3452, 0.1766, 0.9643], ["O", 0.3303, 0.7695, 0.6478], ["O", 0.5183, 0.8519, 0.9189], ["O", 0.5271, 0.1377, 0.8721], ["Sr", 0.9325, 0.7169, 0.7385], ["Sr", 0.7195, 0.5646, 0.8049], ["Si", 0.7322, 0.3243, 0.7511], ["N", 0.2978, 0.1533, 0.6053], ["Sr", 0.8233, 0.2653, 0.9487], ["N", 0.9273, 0.8602, 0.9159], ["Sr", 0.9366, 0.2488, 0.7826], ["O", 0.7048, 0.0222, 0.7946], ["Si", 0.314, 0.0198, 0.6192], ["O", 0.7659, 0.069, 0.9207], ["N", 0.0576, 0.1279, 0.6377], ["O", 0.5909, 0.0187, 0.9617], ["O", 0.286, 0.2811, 0.8596], ["O", 0.4949, 0.6013, 0.6799], ["O", 0.1069, 0.4819, 0.9156], ["O", 0.7649, 0.8302, 0.814], ["Si", 0.6903, 0.6532, 0.6116], ["Sr", 0.4807, 0.6152, 0.9288], ["O", 0.49, 0.5357, 0.784], ["O", 0.322, 0.9477, 0.8196], ["Sr", 0.4911, 0.3664, 0.7514], ["O", 0.614, 0.6028, 0.8915], ["N", 0.8676, 0.7069, 0.9627], ["O", 0.9763, 0.4363, 0.8676], ["O", 0.9439, 0.1051, 0.8209], ["Si", 0.3258, 0.8099, 0.6168], ["Sr", 0.5677, 0.165, 0.8102], ["Sr", 0.2423, 0.8902, 0.7726], ["O", 0.6415, 0.7704, 0.6022], ["Sr", 0.4743, 0.0861, 0.9184], ["N", 0.1894, 0.8462, 0.6085], ["N", 0.0188, 0.85, 0.8612], ["O", 0.1474, 0.2839, 0.7597], ["Sr", 0.7153, 0.5965, 0.6905], ["N", 0.5117, 0.4785, 0.9627], ["O", 0.8368, 0.0991, 0.667], ["Si", 0.1702, 0.1468, 0.7534], ["O", 0.0072, 0.4991, 0.9635], ["O", 0.0856, 0.5092, 0.7997], ["Sr", 0.7473, 0.5492, 0.9239], ["O", 0.9987, 0.9916, 0.9639], ["N", 0.7231, 0.4385, 0.7285], ["Sr", 0.2379, 0.7201, 0.6986], ["N", 0.5623, 0.4945, 0.6025], ["Sr", 0.3911, 0.569, 0.6351], ["Sr", 0.2795, 0.0493, 0.8592], ["Sr", 0.8579, 0.021, 0.7201], ["O", 0.5285, 0.8596, 0.6961], ["O", 0.6222, 0.3051, 0.9635], ["O", 0.3295, 0.6869, 0.5997], ["Sr", 0.1582, 0.1319, 0.9285], ["O", 0.5719, 0.2044, 0.7617], ["Sr", 0.6196, 0.7725, 0.771], ["N", 0.6782, 0.7544, 0.722], ["O", 0.5508, 0.3567, 0.8242], ["Sr", 0.2885, 0.748, 0.8994], ["O", 0.068, 0.5925, 0.75], ["N", 0.1291, 0.3318, 0.9582], ["Sr", 0.7766, 0.8254, 0.874], ["O", 0.9817, 0.6643, 0.6861], ["O", 0.3243, 0.3301, 0.6484], ["N", 0.8048, 0.3698, 0.9102], ["O", 0.7919, 0.2225, 0.7366], ["O", 0.9706, 0.5095, 0.6034], ["N", 0.034, 0.9846, 0.7464], ["Si", 0.011, 0.1828, 0.6664], ["Sr", 0.5304, 0.3716, 0.8725], ["Si", 0.9876, 0.5523, 0.7805], ["O", 0.8473, 0.7163, 0.598], ["Si", 0.2161, 0.2336, 0.6245], ["O", 0.7162, 0.3023, 0.6577], ["Sr", 0.2696, 0.5582, 0.7658], ["Si", 0.1434, 0.4866, 0.9494], ["Sr", 0.5314, 0.3196, 0.638], ["Sr", 0.0242, 0.9312, 0.81], ["Si", 0.4848, 0.3236, 0.9532]]}, "definitions": "The barrier for holes is the channel's valence edge less the insulator's, and that for electrons is the insulator's conduction edge less the channel's. By our own rule, the glass's valence edge passes over one filled level for every 20 anions, which in oxides usually puts it 0.2 to 0.7 eV under the highest, and with nitrogen can put it further. Its conduction edge passes over up to as many empty levels that are spread over fewer than ten atoms.", "notes_on_the_results": {"why_null": "Most of this design's stacks have no gap, so charge can cross their interfaces and pin the line-up. The mean barriers are left null, as are those of each stack with no gap."}, "run_times": ["r²SCAN and HSE06 on the channel's crystal (4 atoms): 11 s on 16 vCPUs (Intel Xeon).", "melt, quench and vibrations of the glass with PET-MAD, 6 runs (113 atoms): 2,794 to 3,001 s each on 4 vCPUs (AMD EPYC).", "r²SCAN relaxation of the glass in the DFT code, 6 runs (113 atoms): 117 to 831 s each on 16 vCPUs (AMD EPYC, Intel Xeon).", "levels of the glass in the DFT code, once with HSE06 and twice with dielectric-dependent PBE0, 6 runs (113 atoms): 263 to 908 s each on 16 vCPUs (AMD EPYC, Intel Xeon).", "melt and quench of the insulator on the channel with PET-MAD, 10 runs (289 atoms): 838 to 3,584 s each on 16 vCPUs (AMD EPYC, Intel Xeon).", "r²SCAN relaxation of the stack in the DFT code, 10 runs (379 atoms): 391 to 1,205 s each on 16 vCPUs (AMD EPYC, Intel Xeon)."]}